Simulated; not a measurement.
{"formula": "CrFe5Ni6", "space_group": "C2/m", "property": "plasma frequency and Fermi velocity", "method": {"name": "r²SCAN", "program": "The DFT code and BoltzTraP2 26.3.1", "known_error": "In our tests on 28 metals, its plasma frequencies missed the measured ones by 13% in the median and were mostly too high, most of all in the magnets Fe and FeSn, at 1.7 and 2.6 times the measured."}, "notes": ["BoltzTraP2 interpolated the bands from 8650 irreducible k-points. The sums over the Fermi surface are at 300 K, without spin–orbit coupling. The plasma frequency is Drude's, unscreened. All electrons are taken to have one mean free path λ, which isn't calculated. Correlations that make electrons heavier are left out.", "These are the figures of the magnetic order that is given, and can change much with that order.", "The remaining notes are on the crystal's structure and ground state.", "r²SCAN puts the magnetic metals Cr, Fe and Co too low in energy beside many of their compounds, so one that has been made can seem unstable, most of all where that element is among its competing phases.", "r²SCAN can give a metal moments that are too large, or that the real one lacks, and can choose the wrong order."], "structure": {"cell": {"a": 12.326, "b": 5.037, "c": 4.363, "beta": 90.15}, "sites": [["Cr", "2a", 0, 0, 0], ["Fe", "2b", 0, 0.5, 0], ["Fe", "4i", 0.167, 0, 0.3314], ["Fe", "4i", 0.3331, 0, 0.6687], ["Ni", "4h", 0, 0.2519, 0.5], ["Ni", "8j", 0.1666, 0.2501, 0.8314]], "relaxed_in": "r²SCAN", "starting_structure": "a calculated one from the Alexandria database"}, "values": {"plasma_frequency_eV": 3.81, "rms_fermi_velocity_1e5_m_per_s": 3.31, "resistivity_times_mean_free_path_1e-16_ohm_m2": 14.3, "lowest_plasma_frequency_eV": 3.62, "highest_plasma_frequency_eV": 4.01, "resistivity_times_mean_free_path_along_best_axis_1e-16_ohm_m2": 13.1, "resistivity_times_mean_free_path_along_worst_axis_1e-16_ohm_m2": 15.3, "spin_polarisation_of_current_percent": 54}, "ground_state": {"method": "r²SCAN", "program": "dft", "energy_above_hull_meV_per_atom": 49, "magnetic_order": "ferrimagnetic"}, "notes_on_the_results": {"notes": ["The plasma frequency is 4.01 eV at 4° from c, 3.78 along b and 3.62 at 4° from the normal to the bc plane, with a root mean square of 3.81.", "The resistivity times λ is 13.1 × 10⁻¹⁶ Ω m² at 9° from the normal to the ab plane, 14.5 along b and 15.3 at 9° from a, with a harmonic mean of 14.3.", "The mean plasma frequency is 3.34 eV for the majority spin and 1.83 eV for the minority spin, which add in squares. In these sums the two spins have 0.18 and 0.39 states per eV and atom, with root-mean-square velocities of 5.12 and 1.93 × 10⁵ m/s. With one relaxation time, the current's spin polarisation is 54%, in favour of the majority spin."]}, "run_times": {"this_property": ["r²SCAN single point with band energies, 47 runs (12 atoms, 640 k-points, spin-polarised): from 25 s (bands at 259 k-points) to 1.8 min (bands at 320 k-points) on 16 vCPUs, summing to 52 min.", "BoltzTraP2, band interpolation and Boltzmann transport, 4 runs (12 atoms, 15 bands): from 7 s (154 irreducible k-points) to 64 s (3,060 irreducible k-points) on 4 vCPUs (AMD EPYC), summing to 96 s.", "BoltzTraP2, band interpolation and Boltzmann transport (12 atoms, 15 bands, 8,650 irreducible k-points): 2.8 min on 32 vCPUs (AMD EPYC).", "Together these used 15 vCPU-hours."]}}